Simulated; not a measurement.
{"formula": "Sr2Rh3Ge5", "space_group": "Ibam", "property": "Bader charges", "method": {"name": "r²SCAN, with Bader's analysis of the density", "program": "our DFT code", "known_error": "In our tests on over 100 crystals, our DFT code's and VASP's mean charges of an element differed by 0.01 e in the median, and by about 0.3 e at most, in perchlorates, where our DFT code's match a calculation with all the electrons."}, "notes": ["Sites are numbered by element in the order of the structure's list, and are given only where an element's atoms differ by 0.05 e or more.", "A Bader charge is not an oxidation state: in a salt it's usually smaller, and in an alloy it also counts how the atoms share the space.", "Our own script averages the atoms' charges, and gives any maximum of the density on a bond between two like atoms of a non-metal or metalloid to those atoms.", "Electrons between the atoms, as in an electride, count as an atom's unless the density has a maximum there."], "structure": {"cell": {"a": 10.169, "b": 12.495, "c": 5.949}, "sites": [["Sr", "8j", 0.2313, 0.3651, 0], ["Rh", "4a", 0, 0, 0.25], ["Rh", "8j", 0.0997, 0.6394, 0], ["Ge", "4b", 0.5, 0, 0.25], ["Ge", "8g", 0, 0.2184, 0.25], ["Ge", "8j", 0.1608, 0.0991, 0]], "relaxed_in": "r²SCAN", "starting_structure": "a calculated one from the Alexandria database"}, "values": {"mean_charges_e": {"Sr": 1.36, "Rh": -0.73, "Ge": -0.11}, "charges_of_unlike_sites_e": {"Rh1": -0.57, "Rh2": -0.81, "Ge1": 0.06, "Ge2": -0.15, "Ge3": -0.14}, "mean_basin_volumes_Å3": {"Sr": 17.2, "Rh": 20.5, "Ge": 18.6}}, "ground_state": {"method": "r²SCAN", "program": "our DFT code", "energy_above_hull_meV_per_atom": 48, "magnetic_order": "none"}, "run_times": {"this_property": ["Our DFT code, r²SCAN single point with Bader charges (20 atoms, 288 k-points): 40 s on 16 vCPUs (Intel Xeon)."]}}